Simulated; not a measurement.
{"formula": "C20H11Br2NO2", "space_group": "P-1", "property": "effective masses", "method": {"name": "r²SCAN+rVV10 without spin–orbit coupling or phonons, as the bare bands' conductivity masses, averaged over each edge's carriers at 300 K", "program": "The DFT code and BoltzTraP2 26.3.1"}, "notes": ["A carrier's mass is the harmonic mean over directions.", "The distance to the next band is the least at one k-point, among the states within 0.1 eV of the edge.", "A density-of-states mass gives the effective density of states at 300 K, and can lie under the conductivity mass where a band isn't parabolic.", "Values are capped at 50 mₑ. A heavier mass is only rough, and the interpolation's noise can make it far too light.", "Coordinates of k are in the reciprocal axes of the conventional cell."], "caution": "The crystal's structure or ground state is in some doubt; see the notes after the results.", "values": {"electron_mass_mₑ": 6.8, "electron_masses_by_direction_mₑ": {"at 8° from b": 3.0, "at 8° from the normal to the bc plane": 9.9, "normal to the ab plane": "over 50"}, "electron_density_of_states_mass_mₑ": 6.6, "effective_density_of_conduction_states_at_300_K_per_cm3": 4.3e+20, "conduction_bottom_at": "zone-boundary point k = (0.5, 0.5, 0.5)", "distance_to_the_next_conduction_band_eV": 0.13, "hole_mass_mₑ": 12, "hole_masses_by_direction_mₑ": {"at 3° from b": 4.5, "at 10° from the normal to the bc plane": "over 50", "at 9° from the normal to the ab plane": "over 50"}, "hole_density_of_states_mass_mₑ": 8.5, "effective_density_of_valence_states_at_300_K_per_cm3": 6.2e+20, "valence_top_at": "zone-boundary point k = (0, 0, 0.5)", "distance_to_the_next_valence_band_eV": 0.1}, "structure": {"cell": {"a": 9.077, "b": 9.661, "c": 11.008, "alpha": 67.58, "beta": 80.09, "gamma": 63.1}, "sites": [["C", "2i", 0.0235, 0.4214, 0.3573], ["C", "2i", 0.0505, 0.2679, 0.4571], ["C", "2i", 0.078, 0.9666, 0.6551], ["C", "2i", 0.0664, 0.895, 0.3572], ["C", "2i", 0.0856, 0.7412, 0.4557], ["C", "2i", 0.1281, 0.4405, 0.65], ["C", "2i", 0.1573, 0.4295, 0.2598], ["C", "2i", 0.163, 0.2776, 0.7397], ["C", "2i", 0.1997, 0.1216, 0.4752], ["C", "2i", 0.2123, 0.9759, 0.5709], ["C", "2i", 0.2147, 0.4959, 0.0352], ["C", "2i", 0.2542, 0.466, 0.5568], ["C", "2i", 0.2587, 0.6258, 0.9664], ["C", "2i", 0.2888, 0.3547, 0.0003], ["C", "2i", 0.314, 0.1503, 0.7399], ["C", "2i", 0.3718, 0.617, 0.8641], ["C", "2i", 0.4025, 0.3434, 0.8989], ["C", "2i", 0.4111, 0.331, 0.5632], ["C", "2i", 0.4403, 0.1775, 0.6526], ["C", "2i", 0.4427, 0.4757, 0.8301], ["H", "2i", 0.0901, 0.849, 0.7287], ["H", "2i", 0.0689, 0.2541, 0.8076], ["H", "2i", 0.1726, 0.8965, 0.2949], ["H", "2i", 0.3045, 0.1276, 0.4136], ["H", "2i", 0.3275, 0.8658, 0.5826], ["H", "2i", 0.338, 0.0269, 0.8089], ["H", "2i", 0.4077, 0.7175, 0.8137], ["H", "2i", 0.4593, 0.2321, 0.8743], ["H", "2i", 0.4395, 0.9246, 0.3424], ["H", "2i", 0.4669, 0.5333, 0.2483], ["H", "2i", 0.5052, 0.3558, 0.4956], ["O", "2i", 0.0971, 0.5069, 0.1333], ["O", "2i", 0.302, 0.3705, 0.2833], ["N", "2i", 0.2321, 0.612, 0.4641], ["Br", "2i", 0.1658, 0.8163, 0.0152], ["Br", "2i", 0.2331, 0.175, 0.0945]], "relaxed_in": "r²SCAN+rVV10", "starting_structure": "a measured one from the Crystallography Open Database"}, "ground_state": {"method": "r²SCAN+rVV10", "program": "dft", "energy_above_hull_meV_per_atom": 290, "magnetic_order": "none"}, "notes_on_the_results": {"notes": ["Electrons, whose edge lies at the zone-boundary point k = (0.5, 0.5, 0.5): 2.97 mₑ at 8° from b, 9.91 at 8° from the normal to the bc plane and 430 normal to the ab plane, with a harmonic mean of 6.82. Their density-of-states mass, with all bands and valleys, is 6.61 mₑ. At the edge's own wavevector, the next band lies 0.40 eV higher. Among the states within 0.1 eV of the edge, that vertical distance falls to about 0.13 eV.", "Holes, whose edge lies at the zone-boundary point k = (0, 0, 0.5): 4.45 mₑ at 3° from b, 64 at 10° from the normal to the bc plane and 87 at 9° from the normal to the ab plane, with a harmonic mean of 11.9. Their density-of-states mass, with all bands and valleys, is 8.45 mₑ. At the edge's own wavevector, the next band lies 0.32 eV lower. Among the states within 0.1 eV of the edge, that vertical distance falls to about 0.10 eV.", "The remaining notes are on the crystal's structure and ground state.", "In our tests on crystals of molecules, so narrow a gap in r²SCAN+rVV10 was typically 25 to 40% narrower than HSE06's, which may itself be too narrow."], "on_the_method": {"known_error": "We have no test on crystals of molecules or on bands as narrow as its electrons' and holes', whose masses depend strongly on the functional, and whose real carriers often hop as small polarons."}}, "run_times": {"this_property": ["r²SCAN+rVV10 single point with band energies, 5 runs (72 atoms, 12 k-points): from 21 s (bands at 41 k-points) to 3.2 min (bands at 320 k-points) on 16 vCPUs (Intel Xeon), summing to 9.0 min.", "BoltzTraP2, band interpolation and Boltzmann transport (72 atoms, 4 bands, 327 irreducible k-points): 5 s on 4 vCPUs (AMD EPYC).", "Together these used 2.4 vCPU-hours."]}}